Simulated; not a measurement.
{"material": "amorphous Sb₂₁Ag₁₅Te₅₆Se₈", "nominal_atomic_percent": {"Ag": 15.0, "Sb": 21.0, "Se": 8.0, "Te": 56.0}, "how_its_cells_were_made": "The learned potential PET-MAD-S 1.6 cooled 6 melts of about 100 atoms (starting temperature 1000 to 1100 K) at 7.9 to 9 K/ps, under 1 GPa and with its pressure corrected to DFT's, to 45% of their starting temperature, and then to 300 K in a few ps. VASP, in r²SCAN+rVV10 without spin, then relaxed each glass's atoms and volume at 0 K. The melts were cooled under a load, which was chosen to bring six trial glasses near their measured densities. So fast a quench leaves more disorder than a real glass has, and the composition may really crystallise or unmix.", "cell": "Number 2 of 6. One cell's values scatter about the glass's.", "atoms_in_the_cell": {"Ag": 15, "Sb": 21, "Se": 8, "Te": 56}, "structure": {"method": "A learned potential's quench, last relaxed in r²SCAN+rVV10 by our DFT code.", "cubic_cell_side_angstrom": 14.704, "positions_angstrom": {"Ag": [[10.34, 5.17, 12.58], [8.55, 11.89, 8.61], [10.04, 0.35, 2.6], [4.39, 7.02, 10.69], [4.36, 4.44, 6.2], [0.71, 13.19, 13.25], [1.07, 12.52, 8.37], [8.89, 7.64, 9.17], [3.13, 12.3, 3.07], [4.47, 10.5, 7.66], [6.12, 8.35, 8.74], [12.9, 12.15, 14.23], [14.22, 13.44, 10.63], [12.17, 4.63, 6.67], [13.37, 5.13, 9.25]], "Sb": [[1.79, 5.95, 2.46], [12.44, 7.38, 3.26], [6.29, 0.52, 5.18], [7.57, 2.27, 11.62], [14.11, 1.94, 1.09], [5.36, 14.02, 9.63], [12.78, 10.77, 6.88], [4.7, 7.71, 0.18], [9.49, 3.78, 3.97], [14.05, 14.4, 5.25], [6.91, 7.31, 4.79], [8.05, 8.66, 13.05], [2.83, 1.81, 3.55], [10.5, 12.24, 3.89], [11.72, 1.63, 12.67], [5.84, 13.32, 0.27], [12.41, 9.21, 9.99], [2.76, 1.22, 7.37], [3.15, 10.91, 13.9], [10.53, 10.69, 0.26], [1.39, 7.24, 5.96]], "Se": [[1.81, 4.87, 4.88], [8.32, 11.24, 13.82], [13.5, 5.14, 2.63], [5.22, 2.02, 12.85], [3.99, 13.16, 12.97], [0.53, 0.23, 2.74], [7.32, 7.93, 0.71], [4.95, 11.07, 1.2]], "Te": [[9.82, 6.26, 2.74], [9.95, 10.93, 6.37], [2.38, 14.52, 9.79], [3.54, 14.58, 1.49], [9.21, 4.71, 6.67], [11.0, 8.11, 14.02], [8.56, 1.31, 6.79], [4.07, 10.4, 4.93], [14.7, 9.19, 1.05], [11.38, 6.64, 10.27], [5.58, 3.12, 4.09], [0.24, 2.21, 6.6], [12.04, 14.54, 0.77], [6.08, 10.8, 9.93], [12.88, 4.7, 13.8], [10.41, 3.05, 10.46], [1.76, 8.08, 10.07], [5.95, 2.06, 8.85], [4.68, 6.12, 2.55], [5.19, 9.35, 12.28], [7.54, 5.39, 12.39], [6.8, 5.83, 9.7], [6.68, 10.07, 4.12], [1.76, 7.1, 13.94], [12.29, 3.18, 4.12], [13.04, 13.41, 7.96], [9.71, 9.77, 2.78], [10.9, 0.67, 5.32], [13.28, 11.47, 4.15], [7.54, 13.92, 3.07], [4.83, 7.19, 6.63], [0.95, 11.09, 11.46], [7.14, 4.68, 0.93], [12.63, 2.55, 8.55], [1.79, 9.87, 7.93], [6.23, 12.66, 7.23], [9.84, 3.77, 0.46], [1.73, 9.04, 3.4], [13.41, 9.69, 12.68], [9.76, 10.06, 10.31], [0.73, 11.88, 1.07], [9.03, 1.32, 13.96], [2.23, 3.38, 1.3], [11.64, 13.58, 11.73], [3.54, 3.7, 8.77], [1.88, 13.24, 5.62], [1.22, 5.72, 8.51], [1.04, 1.13, 13.54], [7.99, 14.07, 11.23], [9.36, 7.54, 6.4], [10.15, 14.14, 9.35], [5.86, 2.21, 0.63], [4.04, 5.53, 13.11], [0.13, 4.67, 11.95], [13.06, 7.21, 6.09], [14.4, 1.9, 11.08]]}}, "density": {"method": "The volume that VASP's r²SCAN+rVV10 gave after the learned potential's quench.", "known_error": "It was about 4% under the measured density in 32 chalcogenide glasses and films.", "g_per_cm3": 6.24}, "thermal_conductivity": {"method": "Calculated by the harmonic theory of Allen and Feldman, in r²SCAN+rVV10 without spin, by our plane-wave PAW DFT code. That relaxed the cell's atoms again at its volume, to 0.003 eV/Å, and found its force constants by perturbation theory, at 420 eV and Γ. They were interpolated to 4×4×4 wavevectors. The long-ranged forces of the Born charges are left out in this cell, where the filled and empty levels at that k-point, which may be a defect's, lie within 0.5 eV, and the levels there are smeared by 0.05 eV. A mode's diffusivity sums its couplings to the others by the heat flux, and we gave that sum's delta function a Gaussian's standard deviation of 0.28 meV, which is four spacings of the lower half of the modes. The modes have Bose–Einstein statistics, and the structure is frozen at every temperature. Anharmonicity, the long free paths of sound waves, any electrons' heat and a film's interfaces are left out.", "known_error": "It usually reads low, and it failed its check on changes. For about 35 chalcogenide glasses and films at room temperature, it gave a median of about 0.75 of the measured value, and 0.6 to 1.15 for eight in ten. Most bulk selenides read about 0.7, as did Ge₂Sb₂Te₅, the best-measured film, while one laboratory's films and two Te-rich glasses mostly read high. It followed the changes among bulk Ge–Ga–Se glasses, but among like tellurides it did worse than assuming none. Other temperatures are unchecked, and many such glasses soften or crystallise below 600 K.", "cautions": ["Some of these results are doubtful; see the notes after them."], "at_300_k_w_per_m_k": 0.169, "along_x_y_and_z_at_300_k_w_per_m_k": [0.181, 0.159, 0.168], "by_temperature_w_per_m_k": {"100 K": 0.158, "150 K": 0.165, "200 K": 0.168, "250 K": 0.169, "300 K": 0.169, "400 K": 0.17, "500 K": 0.17, "600 K": 0.171}, "notes_on_the_results": {"cautions": ["In this cell, some interpolated modes away from Γ are imaginary, and are left out."]}}, "run_times": ["r²SCAN+rVV10 relaxation, perturbation theory and Allen–Feldman sums in our DFT code (100 atoms): 5,287 s on 16 vCPUs (AMD EPYC)."]}